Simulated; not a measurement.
{"formula": "FeCo4Al5", "space_group": "P4/mmm", "property": "plasma frequency and Fermi velocity", "method": {"name": "r²SCAN", "program": "The DFT code and BoltzTraP2 26.3.1", "known_error": "In our tests on 28 metals, its plasma frequencies missed the measured ones by 13% in the median and were mostly too high, most of all in the magnets Fe and FeSn, at 1.7 and 2.6 times the measured."}, "notes": ["BoltzTraP2 interpolated the bands from 98 irreducible k-points. The sums over the Fermi surface are at 300 K, without spin–orbit coupling. The plasma frequency is Drude's, unscreened. All electrons are taken to have one mean free path λ, which isn't calculated. Correlations that make electrons heavier are left out.", "These are the figures of the magnetic order that is given, and can change much with that order.", "The remaining notes are on the crystal's structure and ground state.", "r²SCAN puts the magnetic metals Cr, Fe and Co too low in energy beside many of their compounds, so one that has been made can seem unstable, most of all where that element is among its competing phases.", "r²SCAN can give a metal moments that are too large, or that the real one lacks, and can choose the wrong order."], "values": {"plasma_frequency_eV": 3.38, "rms_fermi_velocity_1e5_m_per_s": 5.07, "resistivity_times_mean_free_path_1e-16_ohm_m2": 22.9, "lowest_plasma_frequency_eV": 3.25, "highest_plasma_frequency_eV": 3.44, "resistivity_times_mean_free_path_along_best_axis_1e-16_ohm_m2": 21.8, "resistivity_times_mean_free_path_along_worst_axis_1e-16_ohm_m2": 25.4}, "structure": {"cell": {"a": 2.799, "c": 14.821}, "sites": [["Fe", "1a", 0, 0, 0], ["Co", "2g", 0, 0, 0.2074], ["Co", "2g", 0, 0, 0.4026], ["Al", "1d", 0.5, 0.5, 0.5], ["Al", "2h", 0.5, 0.5, 0.1091], ["Al", "2h", 0.5, 0.5, 0.3045]], "relaxed_in": "r²SCAN", "starting_structure": "a calculated one from the Open Quantum Materials Database"}, "ground_state": {"method": "r²SCAN", "program": "dft", "energy_above_hull_meV_per_atom": 7, "magnetic_order": "antiferromagnetic"}, "notes_on_the_results": {"notes": ["The plasma frequency is 3.44 eV in the ab plane and 3.25 along c, with a root mean square of 3.38. On their own k-mesh, these sums have 0.20 states per eV and atom at the Fermi level.", "The resistivity times λ is 21.8 × 10⁻¹⁶ Ω m² in the ab plane and 25.4 along c, with a harmonic mean of 22.9."]}, "run_times": {"this_property": ["r²SCAN single point with band energies, 3 runs (20 atoms, 392 k-points, spin-polarised): from 19 s (bands at 45 k-points) to 53 s (bands at 320 k-points) on 16 vCPUs (AMD EPYC), summing to 95 s.", "BoltzTraP2, band interpolation and Boltzmann transport, 2 runs (20 atoms, 24 bands): 5 s (45 irreducible k-points) and 5 s (98 irreducible k-points) on 4 vCPUs (AMD EPYC).", "Together these used 26 vCPU-minutes."]}}